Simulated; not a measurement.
{"reaction": "[Sb(OH)₃] + C₂H₈O₇P₂ ⇌ [Sb(C₂H₆O₇P₂)(OH)(H₂O)₂]", "what": "Exchange of hydroxide, oxide or water for C₂H₈O₇P₂, to give Sb(III) with 1 × 1-hydroxyethane-1,1-diphosphonate, at a net charge of 0", "ligand": {"name": "1-hydroxyethane-1,1-diphosphonate", "as_a_neutral_molecule": "C₂H₈O₇P₂", "SMILES_without_its_movable_protons,_and_with_its_donors_numbered": "[O-:1]P([O-:2])(=[O:3])C(C)([O-:7])P([O-:4])([O-:5])=[O:6]"}, "about": "An equilibrium in water at 25 °C and infinite dilution, of the sort that decides what wet etches, cleans and polishes dissolve and keep in solution. A complex here has one central atom, and is given in its lowest form found, with whatever number of bound waters that has. Ions and ligands are crossed to fill series, so many of these species would really precipitate, polymerise or react further, or form too slowly to be seen, and none of that is considered.", "series": ["Exchange of hydroxide, oxide or water for C₂H₈O₇P₂, to give M(III) with 1 × 1-hydroxyethane-1,1-diphosphonate, at a net charge of 0", "Exchange of hydroxide, oxide or water for L, with a charge of 0, to give Sb(III) with 1 × L, at a net charge of 0", "Exchange of hydroxide, oxide or water for C₂H₈O₇P₂, to give Sb(III) with n × 1-hydroxyethane-1,1-diphosphonate, at a net charge of 0", "Exchange of hydroxide, oxide or water for C₂H₈O₇P₂, to give Sb(III) with 1 × 1-hydroxyethane-1,1-diphosphonate, at a net charge of q"], "method": {"solvent": "There are two models of the water, both inside a continuum. The fuller one gives each solute 12 explicit outer waters, beyond any that are bound to its centre. The other has no outer waters. The continuum has no hydrogen bonds, and hydrates small or highly charged ions too weakly, so without outer waters a reaction that neutralises charge is often too favourable by many powers of ten.", "structures": "The learned potential OrbMol-v2, with a cheap continuum and corrections from DFT, searched the number of bound waters, the donors, the protons' places, the shape and the conformation. The lowest forms were then relaxed in B3LYP-D4 by PySCF, in C-PCM water with SMD's radii, with def2-SVP on H to F, def2-TZVP on heavier atoms (less the main groups' f functions), and diffuse functions on N, chalcogens and halogens. They were ranked by their free energy in ωB97M-V, the main method, less 8 kJ/mol for each bound water, which is our estimate of its gain from outer waters. The lowest was given outer waters, as were any close second and any likely form with one or two more bound waters, which may last only among outer ones. The lowest of those was then taken, by that method and the potential's vibrations, or by DFT's own where those were in doubt. It's used in every method. The model with no outer waters uses the form from which that cluster was begun, which needn't be its own lowest. Except under its clusters, a species is described below as it is with no outer waters.", "outer_waters": "The learned potential searched about 250 arrangements of the outer waters on that form, and B3LYP-D4 relaxed the whole of the likeliest cluster in which the solute keeps its protons and ligands. Its vibrations are from one-sided differences of DFT's forces, less the potential's estimate of their anharmonic error. A solute X has the chemical potential of X(H₂O)₁₂, less that of (H₂O)₁₂ at a twelfth of the liquid's concentration. One minimum so stands for the liquid's many arrangements. Bound waters may come off as it relaxes, which leaves more than 12 outer ones, and those further ones are subtracted at water's own chemical potential. The solute's conformation isn't searched again among the waters, so it may keep an inner hydrogen bond that they would really open. A free ligand, or an ion with only water's ligands, usually has the mean of two or three independent searches. Any CCSD(T) value with outer waters is ωB97M-V's, plus what CCSD(T) changes in the reaction without them, in which each proton is for this counted as H₃O⁺ less H₂O. There is none if a species has another form among the waters.", "free_energies": "All methods share the terms for nuclear motion: a rigid rotor with B3LYP-D4's unscaled harmonic vibrations, from differences of its forces, with Grimme's free-rotor entropy for modes under about 100 cm⁻¹. Small imaginary wavenumbers, which waters' nearly free turns often give, count as real. The terms include the spin's multiplicity and the symmetry number, which for a complex and its clusters is that of its donors on the nearest ideal polyhedron, halved if it's chiral and its ligand isn't. A linear complex has the whole molecule's, if that is larger. Other forms, conformers and orbital degeneracy aren't counted. Solutes are at 1 mol/L, and water is the pure liquid.", "open_forms": "Where one of the free ligand's lowest forms was closed by a hydrogen bond from an acidic OH, its open conformers were searched too, and the lowest was also given outer waters, unless it lay far higher.", "energies": "Final energies are single points by PySCF, in the def2-TZVPD basis with density fitting, in SMD's continuum of water at 25 °C, with SMD18's radii for Br and I and at least 2 Å for each metal. Elements past Kr have def2's scalar-relativistic core potentials, and there is no other relativity, no spin–orbit coupling and no counterpoise correction. The second continuum is C-PCM, with 1.2 times the van der Waals radii (1.32 Å for H, and at least 2.4 Å for metals) and no surface tensions. The values in a vacuum are on the same structures. There most ions with two or more negative charges don't bind their last electrons, which only the basis holds in. CCSD(T) is a composite estimate of its basis limit in a vacuum, with ωB97M-V's solvation energy added: Hartree–Fock in quadruple zeta, MP2's correlation extrapolated from triple and quadruple zeta (both by PySCF), and Psi4's DLPNO-CCSD(T) less its local MP2 in triple zeta, with its normal cut-offs, but for a tight one on pairs and looser ones on triples. The bases are jun-cc-pV(n+d)Z for H, B to F and Al to Cl, cc-pwCVnZ for the d block, and aug-cc-pwCVnZ less its highest diffuse shell for the heavier p block, with core potentials from Cu on. The d block's outer cores and the heavier p block's d shells are correlated, and other cores are frozen. On 14 small reactions of ours, the local approximation was 0.014 eV (0.6% of their mean size) from canonical CCSD(T) on average, and at most 0.04 eV (3%), and bound every complex a little too weakly.", "water": "With outer waters, a water molecule's chemical potential is the step from (H₂O)₁₂ to (H₂O)₁₃, by the means of about 16 searches of each. Without them, it's that of one molecule in the continuum, at 55.34 mol/L.", "properties": "Charges, spins and Wiberg's bond orders are of ωB97M-V's orbitals in SMD, in intrinsic atomic orbitals that are built on the free atoms' Hartree–Fock orbitals. The frontier levels are that calculation's too, where the lowest empty one is often a diffuse state, and the dipole is about the centre of mass.", "tests": "Of 464 species that were searched again with twice the starts, 13 came out over 14 kJ/mol lower with outer waters, which is 2.5 powers of ten in a constant, and 13 as much higher. The largest fall was 25 kJ/mol. Of 925 searches of outer waters on ions that had several, 1 ended over 25 kJ/mol above their middle one, or the lower of two. Such a stray is left out, but wouldn't be noticed in a complex with a ligand, which nearly always has only one. In 189 reactions with no outer waters, ωB97M-V/def2-QZVPPD was 2.9 kJ/mol from the main method on average (4.2% of their free energies' mean size). In 189 reactions with no outer waters, ωB97M-V by Psi4 was 0.9 kJ/mol from the main method on average (1.3% of their free energies' mean size).", "runs": "The runs below include those on rival forms, whose warnings needn't apply to the forms that are used."}, "results": [{"model": "with 12 outer waters", "equation": "[Sb(OH)₃] + C₂H₈O₇P₂ ⇌ [Sb(C₂H₆O₇P₂)(OH)(H₂O)₂]", "known_error": "We found too few measured constants of this sort to check it. As a rough guide, this is the check of our binding constants. Against 553 binding constants that were measured, or follow from measured constants, ωB97M-V's values with 12 outer waters were 2.5 powers of ten off on average (50% of their mean size), with a mean error of +1.8.", "scatter": "Independent searches of one solute's outer waters scatter by about 6 kJ/mol, which here is a standard deviation of about 1.4 in the value.", "log₁₀ K of exchange": {"ωB97M-V": 6.7, "PBE0-D3(BJ)": 3.9, "r²SCAN-D4": 2.9}, "agreement": "The 3 methods agree in sign, and span 3.8, or 57% of ωB97M-V's value. They share the structures and the model of the water, whose errors aren't in that spread."}, {"model": "with no outer waters", "equation": "[Sb(OH)₃] + C₂H₈O₇P₂ ⇌ [Sb(C₂H₆O₇P₂)(OH)(H₂O)] + H₂O", "known_error": "We found too few measured constants of this sort to check it. As a rough guide, this is the check of our binding constants. Against 553 binding constants that were measured, or follow from measured constants, ωB97M-V's values with no outer waters were 9.3 powers of ten off on average (185% of their mean size), with a mean error of +9.3.", "log₁₀ K of exchange": {"ωB97M-V": 7.3, "PBE0-D3(BJ)": 6.8, "r²SCAN-D4": 6.2, "LC-ωPBE-D3(BJ)": 7.8, "CCSD(T)": 6.5}, "agreement": "The 5 methods agree in sign, and span 1.6, or 22% of ωB97M-V's value. They share the structures and the model of the water, whose errors aren't in that spread.", "in_another_continuum": {"ωB97M-V in C-PCM": 5.9}}], "free_energy's_parts_kJ_per_mol": {"ωB97M-V energy in a vacuum": 26.6, "ωB97M-V SMD solvation": -97.2, "B3LYP-D4 nuclear motion, with spin and symmetry": 29.0, "total with no outer waters": -41.6, "ωB97M-V change to the model with outer waters": 3.1, "total with 12 outer waters": -38.5}, "species": [{"species": "[Sb(OH)₃]", "spin": "singlet", "coordination_number": 3, "shape": "trigonal pyramidal", "bonds_to_the_centre": [{"donor": "OH", "B3LYP-D4_lengths_Å": [2.009, 2.013, 2.023], "ωB97M-V_bond_orders": [0.71, 0.71, 0.69]}], "ωB97M-V_charges_e": {"Sb": 1.64, "OH, on average": -0.55}, "most_positive_proton": {"on": "O", "ωB97M-V_charge_e": 0.399, "B3LYP-D4_bond_length_Å": 0.972}, "ωB97M-V_levels_eV": {"highest filled": -9.893, "lowest empty": 0.822}, "ωB97M-V_dipole_D": 8.41, "ωB97M-V_SMD_solvation_energy_kJ_per_mol": -112.7, "CCSD_T1_diagnostic": 0.017, "B3LYP-D4_zero_point_energy_kJ_per_mol": 98.9, "B3LYP-D4_symmetric_stretch_of_the_bonds_to_the_centre_cm⁻¹": 568, "symmetry_number": 3, "searched": {"relaxations by the learned potential": 264, "constitutions ranked by DFT": 8, "forms that DFT began to relax": 7}, "other_forms": [{"form": "[Sb(OH)₃(H₂O)]", "spin": "singlet", "shape": "seesaw", "donors": {"OH": 3, "H₂O": 1}, "free_energy_above_it_with_no_outer_waters_kJ_per_mol": {"ωB97M-V": 10.8, "PBE0-D3(BJ)": 11.5, "r²SCAN-D4": 9.5, "LC-ωPBE-D3(BJ)": 12.9}}], "forms_compared_with_outer_waters": {"about": "Each is from its own search, and as DFT left it. Their free energies are by ωB97M-V and the learned potential's vibrations, and are unsure by about 10 kJ/mol. ", "forms": [{"form": "[Sb(OH)₃]", "spin": "singlet", "shape": "trigonal pyramidal", "donors": {"OH": 3}, "free_energy_kJ_per_mol": 0}, {"form": "[Sb(OH)₃(H₂O)]", "spin": "singlet", "shape": "seesaw", "donors": {"OH": 3, "H₂O": 1}, "free_energy_kJ_per_mol": 4}]}, "its_clusters_with_outer_waters": [{"hydrogen_bonds_given_to_the_outer_waters": 3, "hydrogen_bonds_taken_from_them": 4, "ωB97M-V_charge_on_them_e": -0.1, "B3LYP-D4_bonds_to_the_centre_Å": {"OH": [2.003, 2.014, 2.031]}, "ωB97M-V_chemical_potential_less_that_with_no_outer_waters_kJ_per_mol": 12.0}, {"hydrogen_bonds_given_to_the_outer_waters": 3, "hydrogen_bonds_taken_from_them": 4, "ωB97M-V_charge_on_them_e": -0.09, "B3LYP-D4_bonds_to_the_centre_Å": {"OH": [2.003, 2.004, 2.029]}, "ωB97M-V_chemical_potential_less_that_with_no_outer_waters_kJ_per_mol": 17.4}]}, {"species": "C₂H₈O₇P₂", "spin": "singlet", "the_ligands'_movable_protons_are_on": {"phosphoryl O": 4, "alcohol O": 1}, "conformation": "closed by a hydrogen bond from an acidic OH to another of its oxygens", "most_positive_proton": {"on": "O", "ωB97M-V_charge_e": 0.451, "B3LYP-D4_bond_length_Å": 0.976}, "ωB97M-V_most_negative_donor's_charge_e": -1.05, "ωB97M-V_levels_eV": {"highest filled": -10.23, "lowest empty": 0.71}, "ωB97M-V_dipole_D": 6.48, "ωB97M-V_SMD_solvation_energy_kJ_per_mol": -87.7, "CCSD_T1_diagnostic": 0.0134, "B3LYP-D4_zero_point_energy_kJ_per_mol": 336.8, "symmetry_number": 1, "searched": {"relaxations by the learned potential": 528, "constitutions ranked by DFT": 3, "forms that DFT began to relax": 8}, "other_forms": [{"form": "C₂H₈O₇P₂", "spin": "singlet", "the_ligands'_movable_protons_are_on": {"phosphoryl O": 4, "alcohol O": 1}, "free_energy_above_it_with_no_outer_waters_kJ_per_mol": {"ωB97M-V": 6.8, "PBE0-D3(BJ)": 8.3, "r²SCAN-D4": 8.7, "LC-ωPBE-D3(BJ)": 6.3}}], "its_clusters_with_outer_waters": [{"hydrogen_bonds_given_to_the_outer_waters": 4, "hydrogen_bonds_taken_from_them": 5, "ωB97M-V_charge_on_them_e": 0.27, "ωB97M-V_chemical_potential_less_that_with_no_outer_waters_kJ_per_mol": -46.1}, {"hydrogen_bonds_given_to_the_outer_waters": 4, "hydrogen_bonds_taken_from_them": 6, "ωB97M-V_charge_on_them_e": 0.22, "ωB97M-V_chemical_potential_less_that_with_no_outer_waters_kJ_per_mol": -39.7}, {"hydrogen_bonds_given_to_the_outer_waters": 5, "hydrogen_bonds_taken_from_them": 7, "ωB97M-V_charge_on_them_e": 0.28, "ωB97M-V_chemical_potential_less_that_with_no_outer_waters_kJ_per_mol": -45.6}]}, {"species": "[Sb(C₂H₆O₇P₂)(OH)(H₂O)]", "spin": "singlet", "coordination_number": 4, "shape": "seesaw", "opposite_each_other": ["H₂O and phosphoryl O of C₂H₆O₇P₂"], "bonds_to_the_centre": [{"donor": "phosphoryl O of C₂H₆O₇P₂", "B3LYP-D4_lengths_Å": [2.065, 2.122], "ωB97M-V_bond_orders": [0.56, 0.48]}, {"donor": "OH", "B3LYP-D4_lengths_Å": [2.021], "ωB97M-V_bond_orders": [0.69]}, {"donor": "H₂O", "B3LYP-D4_lengths_Å": [2.433], "ωB97M-V_bond_orders": [0.24]}], "ωB97M-V_charges_e": {"Sb": 1.72, "C₂H₆O₇P₂": -1.41, "OH": -0.45, "H₂O": 0.15}, "the_ligands'_movable_protons_are_on": {"phosphoryl O": 2, "alcohol O": 1}, "most_positive_proton": {"on": "O", "ωB97M-V_charge_e": 0.439, "B3LYP-D4_bond_length_Å": 0.974}, "ωB97M-V_levels_eV": {"highest filled": -9.852, "lowest empty": 0.525}, "ωB97M-V_dipole_D": 24.74, "ωB97M-V_SMD_solvation_energy_kJ_per_mol": -266.8, "CCSD_T1_diagnostic": 0.015, "B3LYP-D4_zero_point_energy_kJ_per_mol": 383.1, "symmetry_number": 0.5, "searched": {"relaxations by the learned potential": 308, "constitutions ranked by DFT": 32, "forms that DFT began to relax": 9}, "other_forms": [{"form": "[Sb(C₂H₆O₇P₂)(OH)(H₂O)₂]", "spin": "singlet", "shape": "square pyramidal", "donors": {"phosphoryl O of C₂H₆O₇P₂": 2, "OH": 1, "H₂O": 2}, "the_ligands'_movable_protons_are_on": {"phosphoryl O": 2, "alcohol O": 1}, "free_energy_above_it_with_no_outer_waters_kJ_per_mol": {"ωB97M-V": 5.6, "PBE0-D3(BJ)": 2.6, "r²SCAN-D4": 2.8, "LC-ωPBE-D3(BJ)": 5.5}}, {"form": "[Sb(C₂H₅O₇P₂)(H₂O)₂]", "spin": "singlet", "shape": "square pyramidal", "donors": {"phosphoryl O of C₂H₅O₇P₂": 2, "alcohol O of C₂H₅O₇P₂": 1, "H₂O": 2}, "the_ligands'_movable_protons_are_on": {"phosphoryl O": 2}, "free_energy_above_it_with_no_outer_waters_kJ_per_mol": {"ωB97M-V": 7.7, "PBE0-D3(BJ)": 8.1, "r²SCAN-D4": 9.8, "LC-ωPBE-D3(BJ)": 8.6}}], "B3LYP-D4_harmonic_wavenumbers_cm⁻¹": "56i 58 71 82 109 134 161 174 190 196 212 224 236 242 247 270 275 277 293 311 312 354 393 422 431 442 475 495 524 538 547 563 567 633 713 786 858 870 912 921 934 967 988 1077 1101 1117 1143 1218 1230 1384 1432 1444 1467 1568 3049 3134 3162 3492 3539 3724 3732 3768 3802", "B3LYP-D4_atoms_Å": "Sb 0.000 0.000 0.000; O -3.067 2.637 -0.144; P -3.050 1.195 -0.482; O -1.698 0.611 -1.004; O -4.090 0.916 -1.660; C -3.577 0.109 0.920; C -4.997 0.463 1.364; O -3.600 -1.240 0.455; P -2.378 0.339 2.344; O -1.017 0.739 1.709; O -2.183 -1.118 2.969; O -2.883 1.272 3.377; H -5.285 -0.162 2.221; H -5.071 1.518 1.655; H -5.696 0.270 0.538; O -0.863 -1.740 0.560; O 0.199 -1.073 -2.175; H -2.686 -1.576 0.322; H 0.879 -1.769 -2.189; H -4.090 0.005 -2.006; H -0.539 -2.509 0.061; H -0.624 -1.506 -2.463; H -1.647 -1.697 2.383", "its_clusters_with_outer_waters": [{"its_form_in_this_cluster": {"form": "[Sb(C₂H₆O₇P₂)(OH)(H₂O)₂]", "spin": "singlet", "shape": "square pyramidal", "donors": {"phosphoryl O of C₂H₆O₇P₂": 2, "OH": 1, "H₂O": 2}, "the_ligands'_movable_protons_are_on": {"phosphoryl O": 2, "alcohol O": 1}}, "hydrogen_bonds_given_to_the_outer_waters": 5, "hydrogen_bonds_taken_from_them": 7, "ωB97M-V_charge_on_them_e": 0.09, "B3LYP-D4_bonds_to_the_centre_Å": {"phosphoryl O of C₂H₆O₇P₂": [2.044, 2.128], "OH": [2.066], "H₂O": [2.407, 2.736]}, "ωB97M-V_chemical_potential_less_that_with_no_outer_waters_kJ_per_mol": -35.1}], "the_first_cluster's_B3LYP-D4_atoms_Å": "Sb 0.000 0.000 0.000; O -3.193 2.663 1.172; P -3.075 1.313 0.557; O -1.737 1.062 -0.181; O -4.199 1.068 -0.525; C -3.278 -0.054 1.787; C -4.563 0.144 2.593; O -3.402 -1.286 1.073; P -1.811 -0.131 2.925; O -0.536 -0.146 2.054; O -1.907 -1.530 3.638; O -1.847 0.977 3.931; H -4.671 -0.666 3.329; H -4.556 1.104 3.121; H -5.428 0.115 1.916; O -1.030 -1.788 -0.094; O -0.488 0.112 -2.354; H -2.574 -1.526 0.579; H 0.044 -0.543 -2.880; H -3.886 0.566 -1.346; H -1.052 -2.154 -0.994; H -1.447 -0.070 -2.520; H -1.533 -2.315 3.077; O -0.921 -3.381 2.169; H -0.893 -2.911 1.303; H -1.581 -4.111 2.053; O 0.065 2.934 3.396; H -0.568 2.219 3.632; H -0.489 3.750 3.405; O -3.175 2.283 -4.074; H -2.372 2.634 -3.605; H -3.902 2.866 -3.807; O 0.690 2.511 0.838; H 1.644 2.648 0.736; H 0.496 2.649 1.811; O -1.751 5.038 3.452; H -2.419 4.441 3.872; H -1.567 5.718 4.118; O -4.829 -3.435 1.986; H -5.565 -3.552 1.368; H -4.349 -2.633 1.668; O -1.219 4.185 -0.285; H -1.989 3.797 0.181; H -0.461 3.690 0.102; O -3.444 3.140 4.485; H -3.534 3.155 5.450; H -2.923 2.325 4.290; O -2.851 -5.306 1.946; H -2.846 -5.758 1.089; H -3.632 -4.696 1.913; O -3.225 -0.013 -2.701; H -3.291 0.783 -3.301; H -3.691 -0.736 -3.148; O 1.062 -1.647 -3.675; H 0.684 -1.987 -4.502; H 1.215 -2.438 -3.133; O -0.881 2.959 -2.778; H -1.047 3.381 -1.901; H -0.616 2.040 -2.578"}], "run_times": ["a search by a learned potential (OrbMol-v2, with a cheap continuum), with single points by B3LYP-D4 in C-PCM water in PySCF, 2 runs (3 to 10 atoms): 18 to 69 s each on 8 vCPUs (AMD EPYC).", "relaxation of the likeliest forms by B3LYP-D4 in C-PCM water, in PySCF, 3 runs (3 to 13 atoms): 17 to 179 s each on 4 vCPUs (AMD EPYC, Intel Xeon).", "a search by a learned potential (OrbMol-v2, with a cheap continuum), with single points and forces by B3LYP-D4 in C-PCM water in PySCF (13 atoms): 109 s on 8 vCPUs (AMD EPYC).", "vibrations by B3LYP-D4 in C-PCM water, in PySCF, 3 runs (3 to 10 atoms): 5 to 132 s each on 4 vCPUs (AMD EPYC).", "def2-TZVPD single points in PySCF, in four functionals in SMD water, and in ωB97M-V also in C-PCM and a vacuum, 9 runs (3 to 19 atoms): 11 to 693 s each on 4 vCPUs (AMD EPYC).", "a search for forms with more bound waters by a learned potential (OrbMol-v2, with a cheap continuum), with single points by B3LYP-D4 in C-PCM water in PySCF (13 atoms): 38 s on 8 vCPUs (AMD EPYC).", "a search of outer waters by a learned potential (OrbMol-v2, with a cheap continuum), 12 runs (43 to 62 atoms): 504 to 1,284 s each on 32 vCPUs (AMD EPYC, Intel Xeon).", "relaxation with outer waters by B3LYP-D4 in C-PCM water, in PySCF, 10 runs (43 to 55 atoms): 337 to 1,291 s each on 16 vCPUs (AMD EPYC, Intel Xeon).", "def2-TZVPD single points in PySCF, in three functionals in SMD water, 4 runs (43 to 46 atoms): 534 to 665 s each on 16 vCPUs (AMD EPYC, Intel Xeon).", "vibrations with outer waters by B3LYP-D4 in C-PCM water, in PySCF, 15 runs (43 to 59 atoms): 1,460 to 5,170 s each on 32 vCPUs (AMD EPYC, Intel Xeon).", "a search by a learned potential (OrbMol-v2, with a cheap continuum), with single points by B3LYP-D4 in C-PCM water in PySCF (19 atoms): 160 s on 16 vCPUs (AMD EPYC).", "relaxation of the likeliest forms by B3LYP-D4 in C-PCM water, in PySCF, 2 runs (19 atoms): 291 to 489 s each on 8 vCPUs (AMD EPYC, Intel Xeon).", "a search by a learned potential (OrbMol-v2, with a cheap continuum), with single points and forces by B3LYP-D4 in C-PCM water in PySCF, 2 runs (19 to 29 atoms): 192 to 920 s each on 16 vCPUs (AMD EPYC, Intel Xeon).", "vibrations by B3LYP-D4 in C-PCM water, in PySCF, 5 runs (19 to 26 atoms): 462 to 1,177 s each on 16 vCPUs (AMD EPYC, Intel Xeon).", "def2-TZVPD single points in PySCF, in three functionals in SMD water, 8 runs (55 to 62 atoms): 689 to 1,480 s each on 32 vCPUs (AMD EPYC, Intel Xeon).", "relaxation of the likeliest forms by B3LYP-D4 in C-PCM water, in PySCF (26 atoms): 908 s on 16 vCPUs (Intel Xeon).", "def2-TZVPD single points in PySCF, in four functionals in SMD water, and in ωB97M-V also in C-PCM and a vacuum, 4 runs (23 to 26 atoms): 681 to 967 s each on 8 vCPUs (AMD EPYC).", "relaxation with outer waters by B3LYP-D4 in C-PCM water, in PySCF, 2 runs (59 to 62 atoms): 853 to 1,778 s each on 32 vCPUs (Intel Xeon)."]}